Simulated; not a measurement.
{"formula": "NpPuBr5", "space_group": "P2_1/m", "property": "effective masses", "method": {"name": "r²SCAN+rVV10 without spin–orbit coupling or phonons, as the bare bands' conductivity masses, averaged over each edge's carriers at 300 K", "program": "The DFT code and BoltzTraP2 26.3.1"}, "notes": ["A carrier's mass is the harmonic mean over directions.", "The distance to the next band is the least at one k-point, among the states within 0.1 eV of the edge.", "A density-of-states mass is that of one band with both spins which would hold as many carriers.", "The moments are held in their order, which a real crystal may have lost at 300 K. Another order, even of nearly the same energy, can halve or double a heavy mass.", "In reality an actinide's 5f bands are much changed by spin–orbit coupling and by correlation, which are left out, so the figures for any edge that is made of them are only a rough guide.", "Coordinates of k are in the reciprocal axes of the conventional cell.", "The remaining notes are on the crystal's structure and ground state.", "A partly filled 5f shell has several states in r²SCAN, and a calculation can end in one that is up to 0.1 eV per atom above the lowest, with another gap and another ranking of the magnetic orders.", "The ground state's moments on neptunium and plutonium are the spins alone, without the orbital moments that spin–orbit coupling brings. The real moments on neptunium and plutonium, and their order, may be quite different, or they may vanish.", "r²SCAN puts the filled 5f levels of neptunium and plutonium too high and the empty ones too low, so the real gap may be much wider than r²SCAN's, as it was by 1.5 to 2 eV in our tests of three dioxides.", "The ground state's two gaps alone don't show whether spin–orbit coupling has inverted the bands.", "r²SCAN+rVV10 can choose the wrong magnetic order, or give one to a crystal that really has none."], "caution": "Some of these results are doubtful; see the notes after them.", "values": {"electron_mass_mₑ": 6.7, "electron_masses_by_direction_mₑ": {"along b": 2.6, "at 5° from the normal to the bc plane": 23, "at 5° from c": 47}, "electron_density_of_states_mass_mₑ": 6.0, "effective_density_of_conduction_states_at_300_K_per_cm3": 3.7e+20, "conduction_bottom_at": "zone-boundary point k = (0, 0, 0.5)", "distance_to_the_next_conduction_band_of_its_spin_eV": 0.0, "distance_to_the_conduction_bottom_of_the_other_spin_eV": 0.77, "hole_mass_mₑ": 7.1, "hole_masses_by_direction_mₑ": {"along b": 3.1, "at 18° from a": 18, "at 18° from the normal to the ab plane": 20}, "hole_density_of_states_mass_mₑ": 4.0, "effective_density_of_valence_states_at_300_K_per_cm3": 2e+20, "valence_top_at": "near k = (0.24, 0, 0.47)", "distance_to_the_next_valence_band_of_its_spin_eV": 0.0, "distance_to_the_valence_top_of_the_other_spin_eV": "over 3"}, "structure": {"cell": {"a": 7.839, "b": 4.098, "c": 13.45, "beta": 89.16}, "sites": [["Np", "2e", 0.0709, 0.25, 0.1577], ["Pu", "2e", 0.5683, 0.25, 0.6558], ["Br", "2e", 0.1716, 0.25, 0.7748], ["Br", "2e", 0.1476, 0.25, 0.3725], ["Br", "2e", 0.4464, 0.25, 0.1781], ["Br", "2e", 0.6624, 0.25, 0.4326], ["Br", "2e", 0.8064, 0.25, 0.9895]], "relaxed_in": "r²SCAN+rVV10", "starting_structure": "a calculated one from the Alexandria database"}, "ground_state": {"method": "r²SCAN+rVV10", "program": "dft", "energy_above_hull_meV_per_atom": 4, "magnetic_order": "ferromagnetic", "kind_of_order_is_decided_in_this_method": false}, "notes_on_the_results": {"notes": ["The conduction band comes within 0.02 eV of its bottom at a point near k = (0.24, 0, 0.47) too.", "Holes, whose edge lies at a point near k = (0.24, 0, 0.47): 3.13 mₑ along b, 17.8 at 18° from a and 20.1 at 18° from the normal to the ab plane, with a harmonic mean of 7.05. Their density-of-states mass, that of one band with both spins which would hold as many carriers as all their valleys do, is 4.02 mₑ. At the edge's own wavevector, the next band of its spin lies 0.09 eV lower. Among the states within 0.1 eV of the edge, that vertical distance falls to zero. The other spin's edge lies about 3.01 eV lower.", "HSE06 puts the conduction bottom at Γ, so the electrons' masses may differ from these.", "HSE06 puts the valence top at zone-boundary point k = (0.5, 0, 0.5), so the holes' masses may differ from these.", "The gap of these bands, 0.16 eV, is well under HSE06's, 0.69, so their edges may be other states than the real ones, or have other shapes.", "The remaining notes are on the crystal's structure and ground state.", "The crystal's strongest bonds, judged by their lengths, formed layers before its relaxation, and now form a three-dimensional network.", "The magnetic order is undecided, since the runs disagree on how the lowest states rank.", "The magnetic order is in doubt, since the runs that ranked the orders may have filled the orbitals differently.", "An earlier run with moments ended about 38 meV per atom below the ground state that is given, in a state of the electrons that the final runs didn't find again. So the crystal's energy is probably too high by about that, and the differences between its magnetic orders are in doubt."], "on_the_method": {"known_error": "We have no test on magnets or on bands as narrow as its electrons' and holes', whose masses depend strongly on the functional, and whose real carriers often hop as small polarons."}}, "run_times": {"this_property": ["r²SCAN+rVV10 single point with band energies, 6 runs (14 atoms, 100 k-points, spin-polarised): from 2.6 min (bands at 42 k-points) to 8.2 min (bands at 320 k-points) on 16 vCPUs (Intel Xeon), summing to 25 min.", "BoltzTraP2, band interpolation and Boltzmann transport (14 atoms, 10 bands, 184 irreducible k-points): 5 s on 4 vCPUs (AMD EPYC).", "Together these used 6.7 vCPU-hours."]}}